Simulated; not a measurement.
{"formula": "Rb3ErTm2Te6", "space_group": "C2/m", "property": "band gap", "method": {"name": "HSE06, without phonons or spin–orbit coupling", "program": "our DFT code", "known_error": "In our tests on six semiconductors with 4f electrons in the core, HSE06's gap was narrower than the measured one, mostly an edge of absorption, by 0.35 eV on average and by up to 0.6."}, "notes": ["Spin–orbit coupling, which is left out, may narrow this gap.", "In our tests on 257 tellurides, it took 0.2 eV off the gap in the median, and up to 0.6.", "HSE06's band edges were sought on its k-mesh, at points where the ground state's bands lie at or near their edges, and where its own levels pointed to a narrower gap. So a place that symmetry doesn't fix is usually taken from those bands, and is only rough.", "Real 4f levels can lie within the gap, and absorb light below it.", "The gap with spin–orbit coupling isn't calculated, since our PAW files with 4f electrons in the core are only scalar-relativistic.", "Coordinates of k are in the reciprocal axes of the conventional cell.", "The remaining notes are on the crystal's structure and ground state.", "Er and Tm are calculated as trivalent, with their 4f electrons held in the core, so those moments and levels are left out. Their PAW files are pslibrary's, regenerated with an added f projector that was set by agreement with VASP.", "Tm's empty 4f level may really lie below the conduction band, and narrow the gap."], "values": {"band_gap_eV": 1.99, "gap_type": "indirect", "valence_top_at": "Γ", "conduction_bottom_at": "zone-boundary point k = (0.5, 0.5, −0.5)", "least_direct_gap_eV": 2.7, "least_direct_gap_at": "near k = (0, 0.84, 0)", "band_gap_with_spin_orbit_eV": null}, "structure": {"cell": {"a": 7.68, "b": 13.302, "c": 8.806, "beta": 106.9}, "sites": [["Rb", "2a", 0, 0, 0], ["Rb", "4g", 0, 0.3337, 0], ["Er", "2d", 0, 0.5, 0.5], ["Tm", "4h", 0, 0.1667, 0.5], ["Te", "4i", 0.2321, 0, 0.6992], ["Te", "8j", 0.2336, 0.3328, 0.6993]], "relaxed_in": "r²SCAN+rVV10", "starting_structure": "a calculated one from the Alexandria database"}, "ground_state": {"method": "r²SCAN+rVV10", "program": "our DFT code", "energy_above_hull_meV_per_atom": 0, "band_gap_eV": 1.62, "magnetic_order_without_4f_moments": "none"}, "run_times": {"this_property": ["Our DFT code, HSE06 single point with band energies (12 atoms, 3×3×3 k-mesh, bands at 6 k-points): 3.9 min on 16 vCPUs (Intel Xeon)."]}}